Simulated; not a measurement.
{"formula": "Ti4Ru3Zn", "space_group": "Pmmm", "property": "Mössbauer parameters", "of": {"nucleus": "99Ru"}, "method": {"name": "r²SCAN", "program": "dft", "known_error": "In our tests its isomer shifts missed 11 measured ones by 0.06 mm/s on average, of a range of 1.9."}, "notes": ["The parameters are for atoms at rest. Velocities are for the γ ray of 89.4 keV. The coupling is eQVzz, for the excited level's tabulated quadrupole moment Q of +231 mb (Stone, IAEA, INDC(NDS)-0833, 2021). A site's number counts its element's sites in the structure's order.", "The isomer shift is against Ru metal, from the density at the nucleus by a straight line that is fitted to the measured shifts of 11 sites. Four of those are complex ions, which we calculated in salts of our own choice. We haven't compared this nucleus's calculated couplings with measured ones."], "values": {"sites": {"Ru1": {"isomer_shift_mm_per_s": 0.03, "quadrupole_coupling_mm_per_s": 0.01, "Vzz_1e21_V_per_m2": 0.085, "asymmetry": 0.69, "Vzz_axis": "along c"}, "Ru2": {"isomer_shift_mm_per_s": 0.11, "quadrupole_coupling_mm_per_s": 0.06, "Vzz_1e21_V_per_m2": 0.74, "asymmetry": 0.77, "Vzz_axis": "along b"}}, "mean_isomer_shift_mm_per_s": 0.08}, "structure": {"cell": {"a": 3.082, "b": 4.349, "c": 8.712}, "sites": [["Ti", "1a", 0, 0, 0], ["Ti", "1c", 0, 0, 0.5], ["Ti", "2r", 0, 0.5, 0.2459], ["Ru", "1f", 0.5, 0.5, 0], ["Ru", "2s", 0.5, 0, 0.2507], ["Zn", "1h", 0.5, 0.5, 0.5]], "relaxed_in": "r²SCAN", "starting_structure": "a calculated one from the Alexandria database"}, "ground_state": {"method": "r²SCAN", "program": "dft", "energy_above_hull_meV_per_atom": 31, "magnetic_order": "none"}, "notes_on_the_results": {"notes": ["At Ru2, a coarser mesh of k-points changes the quadrupole coupling by 0.01 mm/s.", "By Löwdin's projections, Ru1's d orbitals hold 7.43 electrons, and dxy + dx²−y² − (dxz + dyz)/2 − dz² is +0.01, with z along the axis of Vzz; Ru2's d orbitals hold 7.44 electrons, and dxy + dx²−y² − (dxz + dyz)/2 − dz² is −0.01, with z along the axis of Vzz. These counts move charge from anions to cations, so they compare only between sites with like neighbours, and to about 0.03 electron. A positive imbalance makes Vzz more positive, but uneven p orbitals, which aren't counted, often outweigh it."]}, "run_times": {"this_property": ["r²SCAN single point with electric field gradients, 2 runs (8 atoms): 13 s (1,584 k-points) and 31 s (3,328 k-points) on 16 vCPUs (Intel Xeon).", "r²SCAN single point (8 atoms, 704 k-points): 16 s on 4 vCPUs (AMD EPYC).", "Together these used 13 vCPU-minutes."]}}